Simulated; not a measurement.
{"material": "amorphous Ge₃₅Se₃₆Te₂₉", "family": "infrared chalcogenide glasses", "design": {"base": "Se", "second": "Te", "second_percent": 29, "third": "Ge", "third_percent": 35, "fourth": null, "fourth_percent": 0}, "nominal_atomic_percent": {"Ge": 35.0, "Se": 36.0, "Te": 29.0}, "method": "One cell of this glass, which learned potentials quenched from the melt and DFT then relaxed. One cell's values scatter about the glass's. The melts were cooled under a load, which was chosen to bring six trial glasses near their measured densities. So fast a quench leaves more disorder than a real glass has, and the composition may really crystallise or unmix. VASP then calculated the cells in r²SCAN+rVV10 at one k-point, without spin. A cell counts as relaxed if no force is over 0.15 eV/Å. A learned potential proposes how the ions follow a strain or a field, and directions in which it slides are pinned. That can leave one cell's modulus a fifth too high. The moduli are Voigt's averages, an upper bound. Neighbours are counted within 0.4 Å of the sum of their covalent radii but not across four-membered rings, and their means are over the atoms. The mean bond length averages each kind of bond's median. The formation energy is from the elements' crystals and molecules, whose runs had their own cutoff and k-meshes, with no correction. The electrons' responses are plain r²SCAN's. The spectrum is of independent electrons on a finer mesh, with the empty bands raised by HSE06's shift. Tauc's line is fitted where α is 100,000 to 400,000 per cm. The index is at 1550 nm, from that spectrum alone. The index leaves out the defects' absorption, below the Tauc gap or under 0.25 eV in r²SCAN. A nearly gapless cell's index can be a fifth from the others'.", "check_against_measurements": {"summary": "Against measurements on chalcogenide films and glasses, this method's mean error, and its root-mean-square error in a change, were: density 3% low and 4% (32 cases, and 1 with no value); Young's modulus 14% low and 20% (32 cases); index 7% high and 11% (18 cases); dielectric constant κ 4% high and 24% (8 cases, and 2 with no value); Tauc gap 22% low and 29% (27 cases). Over amorphous materials of all sorts, they were 1% high and 2% for 50 bond lengths, and 1% high and 13% for 53 coordination numbers. Between like materials the Tauc gap did no better than predicting no change. There were too few cases to judge dielectric constant κ. No formation energy or thermal conductivity was compared.", "properties": {"density": {"bar": "met", "least_change_taken_as_resolved": "10%"}, "Young's modulus": {"bar": "missed, with an error in a change of 20%, against a bar of 13% and 44% for predicting no change", "least_change_taken_as_resolved": "22%"}, "refractive index": {"bar": "missed, with an error in a change of 11%, against a bar of 3.5% and 22% for predicting no change", "least_change_taken_as_resolved": "13%"}, "mean bond length": {"bar": "missed, with an error in a change of 2.7% among films, against a bar of 2% and 22% for predicting no change", "least_change_taken_as_resolved": "4%"}, "mean coordination number": {"bar": "missed, with an error in a change of 13% (15% among films), against a bar of 10% and 69% for predicting no change", "least_change_taken_as_resolved": "17%"}}, "failed": {"Tauc gap, between like materials": "an error in a change of 29%, against a bar of 9% and 24% for predicting no change"}}, "atoms_in_the_cell": {"Ge": 35, "Se": 36, "Te": 29}, "density_g_per_cm3": 4.92, "youngs_modulus_gpa": 24.619, "mean_coordination": 2.7, "mean_bond_length_angstrom": 2.508, "formation_energy_ev_per_atom": -0.082, "static_dielectric_constant": 17.882, "refractive_index": 3.507, "tauc_gap_ev": 0.752, "bulk_modulus_gpa": 19.088, "shear_modulus_gpa": 9.579, "electronic_dielectric_constant": 10.625, "hse06_gap_between_levels_at_gamma_ev": 0.876, "failures": [], "structure_from_the_learned_potential": {"cubic_cell_side_angstrom": 14.474, "positions_angstrom": {"Ge": [[0.273, 9.283, 4.293], [8.519, 10.888, 6.522], [13.124, 5.616, 13.999], [13.745, 11.096, 1.126], [6.61, 9.009, 12.762], [3.181, 6.758, 4.804], [13.653, 9.047, 10.797], [12.084, 7.177, 11.421], [14.44, 10.574, 7.862], [0.274, 4.934, 6.986], [8.702, 11.322, 2.513], [6.676, 1.976, 11.042], [4.199, 6.185, 8.164], [8.479, 10.51, 13.42], [6.597, 3.306, 1.475], [3.66, 1.849, 2.763], [2.324, 8.425, 10.249], [13.544, 1.956, 7.356], [9.667, 4.731, 2.886], [5.492, 7.25, 1.853], [2.342, 5.137, 0.568], [8.575, 9.895, 9.952], [12.884, 3.139, 11.318], [4.087, 0.26, 5.931], [3.852, 1.881, 13.367], [9.623, 7.865, 4.644], [1.396, 13.776, 8.635], [3.073, 10.136, 1.898], [13.337, 13.056, 11.953], [10.303, 13.389, 2.045], [10.945, 4.331, 5.644], [8.732, 13.559, 9.132], [0.329, 2.436, 0.565], [9.337, 14.271, 12.807], [7.214, 0.446, 3.929]], "Se": [[9.815, 9.322, 8.084], [6.406, 0.922, 1.712], [8.253, 1.908, 12.835], [11.326, 7.147, 13.681], [3.312, 0.318, 0.623], [12.882, 10.95, 13.392], [5.287, 12.8, 6.587], [10.069, 10.302, 4.466], [14.47, 2.945, 5.445], [13.874, 5.478, 11.675], [0.719, 6.992, 4.654], [3.15, 6.206, 10.334], [11.836, 3.893, 3.468], [1.076, 9.0, 12.197], [13.712, 14.066, 7.605], [2.001, 11.712, 7.504], [8.86, 3.809, 0.858], [0.311, 6.544, 0.803], [7.176, 11.805, 9.656], [9.64, 7.051, 2.408], [3.206, 7.768, 1.345], [5.872, 1.837, 5.392], [5.257, 3.719, 13.968], [7.17, 8.103, 10.636], [10.126, 10.23, 11.717], [3.058, 0.933, 8.003], [13.205, 10.267, 5.878], [1.574, 11.273, 0.442], [1.499, 3.468, 2.343], [4.663, 0.744, 11.478], [0.373, 8.278, 8.692], [11.092, 14.332, 14.377], [13.288, 9.142, 2.382], [9.738, 9.905, 0.834], [2.632, 0.032, 4.101], [10.468, 14.016, 10.728]], "Te": [[10.58, 6.223, 9.583], [6.33, 9.148, 3.477], [8.407, 4.207, 5.09], [6.358, 12.444, 4.29], [7.31, 1.218, 8.677], [12.342, 3.178, 0.086], [1.627, 3.212, 12.857], [6.603, 5.118, 8.361], [6.877, 6.875, 14.174], [11.588, 6.844, 6.094], [2.96, 4.547, 6.531], [12.722, 11.325, 9.774], [3.946, 8.411, 6.871], [7.225, 7.765, 5.738], [4.089, 10.243, 9.866], [7.365, 12.832, 13.563], [9.777, 0.9, 3.731], [5.33, 4.959, 3.159], [0.665, 14.354, 0.901], [11.029, 2.527, 7.468], [6.326, 4.567, 11.047], [9.984, 13.189, 6.956], [0.352, 3.169, 9.216], [4.397, 10.378, 12.644], [2.391, 10.769, 4.308], [1.499, 13.501, 11.224], [10.302, 3.955, 11.071], [12.881, 13.093, 2.715], [5.336, 11.073, 1.141]]}}, "structure_relaxed_by_dft": {"cubic_cell_side_angstrom": 14.528, "positions_angstrom": {"Ge": [[0.275, 9.278, 4.274], [8.541, 10.869, 6.592], [13.158, 5.62, 14.053], [13.801, 11.164, 1.139], [6.646, 9.069, 12.838], [3.255, 6.81, 4.813], [13.695, 9.047, 10.803], [12.127, 7.201, 11.42], [14.513, 10.631, 7.856], [0.216, 5.023, 6.876], [8.674, 11.283, 2.551], [6.718, 1.97, 11.114], [4.195, 6.222, 8.215], [8.541, 10.549, 13.478], [6.623, 3.336, 1.577], [3.63, 1.834, 2.788], [2.356, 8.486, 10.288], [13.57, 2.015, 7.443], [9.702, 4.789, 2.881], [5.566, 7.287, 1.812], [2.339, 5.119, 0.57], [8.647, 9.905, 9.992], [12.984, 3.177, 11.389], [4.05, 0.273, 5.983], [3.921, 1.899, 13.479], [9.689, 7.91, 4.635], [1.375, 13.856, 8.666], [3.085, 10.114, 1.851], [13.387, 13.068, 11.986], [10.295, 13.419, 2.013], [10.998, 4.353, 5.639], [8.776, 13.59, 9.167], [0.277, 2.409, 0.555], [9.402, 14.333, 12.848], [7.222, 0.487, 4.035]], "Se": [[9.874, 9.253, 8.135], [6.392, 0.936, 1.798], [8.285, 1.904, 12.918], [11.42, 7.222, 13.691], [3.341, 0.326, 0.66], [12.879, 11.028, 13.485], [5.234, 12.883, 6.707], [10.102, 10.333, 4.504], [14.462, 2.919, 5.474], [13.95, 5.505, 11.754], [0.782, 6.982, 4.564], [3.135, 6.234, 10.382], [11.872, 3.905, 3.443], [1.071, 9.063, 12.218], [13.678, 14.186, 7.794], [1.967, 11.84, 7.451], [8.863, 3.872, 0.87], [0.276, 6.485, 0.867], [7.236, 11.816, 9.683], [9.684, 7.114, 2.389], [3.262, 7.76, 1.239], [5.843, 1.867, 5.483], [5.3, 3.742, 14.092], [7.249, 8.134, 10.732], [10.194, 10.296, 11.76], [3.005, 0.989, 8.041], [13.26, 10.206, 5.898], [1.573, 11.285, 0.429], [1.5, 3.418, 2.336], [4.734, 0.713, 11.61], [0.411, 8.33, 8.715], [11.155, 14.399, 14.42], [13.322, 9.2, 2.377], [9.808, 9.958, 0.845], [2.617, 14.527, 4.144], [10.513, 14.052, 10.759]], "Te": [[10.667, 6.164, 9.601], [6.36, 9.208, 3.457], [8.443, 4.216, 5.076], [6.475, 12.531, 4.492], [7.329, 1.185, 8.737], [12.322, 3.184, 0.025], [1.667, 3.187, 12.93], [6.576, 5.093, 8.406], [6.965, 6.88, 14.188], [11.683, 6.879, 6.044], [2.952, 4.616, 6.521], [12.763, 11.329, 9.75], [3.933, 8.457, 6.909], [7.298, 7.793, 5.706], [4.155, 10.251, 9.866], [7.434, 12.89, 13.582], [9.776, 0.938, 3.704], [5.264, 5.063, 3.216], [0.667, 14.365, 0.838], [11.03, 2.468, 7.4], [6.323, 4.554, 11.096], [10.059, 13.147, 7.02], [0.303, 3.364, 9.22], [4.453, 10.48, 12.647], [2.402, 10.752, 4.275], [1.502, 13.577, 11.238], [10.374, 3.959, 11.18], [12.942, 13.226, 2.667], [5.32, 11.137, 1.158]]}}, "run_times": ["melt and quench on a learned NEP in LAMMPS, and an anneal on PET-MAD-S 1.6, 6 runs (100 atoms): 674 to 1,076 s each on 4 vCPUs (AMD EPYC, Intel Xeon).", "r²SCAN+rVV10 relaxation in VASP, 6 runs (100 atoms): 436 to 946 s each on 16 vCPUs (AMD EPYC, Intel Xeon).", "r²SCAN response to a field in VASP, 3 runs (100 atoms): 1,238 to 3,422 s each on 16 vCPUs (AMD EPYC, Intel Xeon).", "r²SCAN+rVV10 force constants in VASP, 3 runs (100 atoms): 464 to 734 s each on 16 vCPUs (AMD EPYC, Intel Xeon).", "r²SCAN+rVV10 elastic constants in VASP, 6 runs (100 atoms): 680 to 1,447 s each on 16 vCPUs (AMD EPYC, Intel Xeon).", "HSE06 levels in VASP, 4 runs (100 atoms): 165 to 231 s each on 16 vCPUs (AMD EPYC, Intel Xeon).", "r²SCAN optical spectrum in VASP, 4 runs (100 atoms): 455 to 896 s each on 16 vCPUs (AMD EPYC).", "r²SCAN response to a field in VASP, with no result: 73 s on 16 vCPUs (Intel Xeon)."]}